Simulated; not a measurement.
{"formula": "InSnS3", "space_group": "P-31m", "property": "electric field gradients and quadrupole couplings", "method": {"name": "r²SCAN+rVV10", "program": "dft", "known_error": "In our tests on 74 crystals, 83 quadrupole couplings of various elements lay typically 10% from the measured ones, and within 25% four times in five, though small ones can be far off."}, "notes": ["The gradients are for atoms at rest. Vzz is the tensor's principal value of largest size. A coupling is the size of eQVzz/h, for the isotope's tabulated quadrupole moment Q (Stone, IAEA, INDC(NDS)-0833, 2021).", "Spin–orbit coupling is left out, which can move the gradients at and beside In and Sn. In our tests it moved some heavy elements' by next to nothing, and Bi's in Bi₂Se₃ by over half."], "caution": "The crystal's structure or ground state is in some doubt; see the notes after the results.", "structure": {"cell": {"a": 6.499, "c": 6.715}, "sites": [["In", "2c", "1/3", "2/3", 0], ["Sn", "2e", 0, 0, 0.1982], ["S", "6k", 0.3683, 0, 0.2547]], "relaxed_in": "r²SCAN+rVV10", "starting_structure": "a guess, made by putting other elements into a structure that a learned potential had relaxed, and scaling its cell"}, "values": {"sites": {"In": {"Vzz_1e21_V_per_m2": -2.22, "asymmetry": 0.0, "Vzz_axis": "along c", "isotope": "115In", "quadrupole_coupling_size_MHz": 41.4, "highest_NQR_line_MHz": 6.9}, "Sn": {"Vzz_1e21_V_per_m2": -12.0, "asymmetry": 0.0}, "S": {"Vzz_1e21_V_per_m2": 10.6, "asymmetry": 0.2, "isotope": "33S", "quadrupole_coupling_size_MHz": 17.8, "highest_NQR_line_MHz": 8.95}}}, "ground_state": {"method": "r²SCAN+rVV10", "program": "dft", "energy_above_hull_meV_per_atom": 156, "magnetic_order": "none"}, "notes_on_the_results": {"notes": ["By Löwdin's projections, In's p orbital along the axis of Vzz holds 0.53 electrons, and the two across it 0.51 each on average. These counts move charge from anions to cations, so they compare only between sites with like neighbours, and to about 0.03 electron. In our tests an imbalance of under 0.2 electron followed the gradient poorly.", "The remaining notes are on the crystal's structure and ground state.", "At its size, the gap in r²SCAN+rVV10 is typically 20 to 40% too narrow, by our tests, and can be under half the real one."]}, "run_times": {"this_property": ["r²SCAN+rVV10 single point with electric field gradients (10 atoms, 192 k-points): 14 s on 4 vCPUs (AMD EPYC).", "r²SCAN+rVV10 single point (10 atoms, 192 k-points): 19 s on 4 vCPUs (AMD EPYC).", "Together these used 2.2 vCPU-minutes."]}}